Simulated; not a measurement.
{"formula": "SrTi2O5", "space_group": "C2", "property": "surface energy and band edges", "of": {"face": "(2 0 -1)", "terminations": ["half a plane of Sr, with O at 0.26 Å beneath it as cut", "half a plane of Sr, with O at 0.48 Å beneath it as cut"]}, "method": {"name": "r²SCAN on a slab, with HSE06 for the band edges that are marked so", "program": "dft", "known_error": "In our tests on ten faces, ionisation energies were on average 0.4 eV off in HSE06 and 0.8 in r²SCAN, and up to 1.1 and 1.7 too low (MgO), and seven faces' affinities 0.3 and 0.4 eV off on average, and up to 0.9 and 1.2; the surface energy is untested."}, "notes": ["The cut leaves half of one plane on each side, and a face that ends in a whole plane can have very different values.", "The slab's two sides differ, so its energy and stress are their means, and any pair of numbers is in the order of the terminations.", "The slab is bare and stoichiometric. A learned potential (PET-OMat) chose its cut and starting positions, from which r²SCAN relaxed it, with its middle held. A reconstruction may have been missed.", "The remaining notes are on the crystal's structure and ground state.", "The gap in r²SCAN is typically 20 to 30% too narrow, by our tests."], "structure": {"cell": {"a": 16.694, "b": 3.867, "c": 9.293, "beta": 102.14}, "sites": [["Sr", "2a", 0, 0, 0], ["Sr", "4c", 0.1409, 0.0014, 0.5013], ["Ti", "4c", 0.0384, 0.5237, 0.7088], ["Ti", "4c", 0.162, 0.4955, 0.1957], ["Ti", "4c", 0.2068, 0.4926, 0.8715], ["O", "2b", 0, 0.4898, 0.5], ["O", "4c", 0.0356, 0.9899, 0.7093], ["O", "4c", 0.0512, 0.4913, 0.1911], ["O", "4c", 0.1095, 0.4956, 0.9291], ["O", "4c", 0.154, 0.4966, 0.6804], ["O", "4c", 0.1725, 0.9949, 0.1638], ["O", "4c", 0.202, 0.498, 0.3851], ["O", "4c", 0.2356, 0.9942, 0.8964]], "relaxed_in": "r²SCAN", "starting_structure": "a guess, made by putting other elements into another crystal's structure, and relaxing or resizing it with learned potentials", "slab": {"atoms": 144, "thickness_A": 20.5, "surface_cell": {"a": 7.73, "b": 11.28, "gamma": 80.1}}}, "values": {"mean_surface_energy_J_per_m2": 1.01, "ionisation_energy_eV": [5.15, 5.74], "electron_affinity_eV": [2.7, 3.29], "ionisation_energy_hse06_eV": [5.83, 6.43], "electron_affinity_hse06_eV": [2.28, 2.88], "mean_tensile_surface_stress_averaged_over_directions_N_per_m": 1.8, "outer_atoms_move_out_from_slab_middle_A": [{"Sr": -0.36}, {"Sr": -0.56}]}, "ground_state": {"method": "r²SCAN", "program": "dft", "energy_above_hull_meV_per_atom": 11, "magnetic_order": "none"}, "notes_on_the_results": {"notes": ["The cut breaks 16.3 Sr–O (2.52 to 3.07 Å) and 9.3 Ti–O (1.92 to 2.45 Å) bonds per nm², besides 1.2 Sr–O (3.18 Å) contacts, for the two new faces together."]}, "run_times": {"this_property": ["The learned potential PET-OMat, first guess at the structure, which DFT may not use (24 atoms): 14 s on 4 vCPUs (AMD EPYC).", "The learned potential PET-OMat, screening and relaxations of candidate slabs, 6 runs: from 13 s (at most 128 atoms) to 8.7 min (at most 128 atoms, 1 face) on 16 vCPUs, summing to 24 min.", "r²SCAN single point, 22 runs: from 14 s (48 atoms, 8 k-points, cell with vacuum) to 13 min (216 atoms, 24 k-points, cell with vacuum) on 16 vCPUs, summing to 52 min.", "r²SCAN single point (24 atoms, 54 k-points): 35 s on 4 vCPUs (AMD EPYC).", "r²SCAN relaxation in a fixed cell, 6 runs (cell with vacuum): from 41 s (48 atoms, 10 k-points, 10 steps) to 3.3 min (144 atoms, 6 k-points, 9 steps) on 16 vCPUs (AMD EPYC), summing to 11 min.", "r²SCAN single point with band energies, 3 runs (cell with vacuum): from 1.7 min (72 atoms, 18 k-points, bands at 26 k-points) to 4.2 min (144 atoms, 9 k-points, bands at 20 k-points) on 16 vCPUs (AMD EPYC), summing to 9.6 min.", "r²SCAN single point with band energies, 2 runs (24 atoms, 36 k-points, bands at 1 k-point): 19 to 21 s each on 4 vCPUs (AMD EPYC).", "HSE06 single point with band energies (24 atoms, 36 k-points, bands at 2 k-points): 38 s on 16 vCPUs (AMD EPYC).", "HSE06 single point, 3 runs (cell with vacuum): from 2.2 min (48 atoms, 8 k-points) to 3.2 min (96 atoms, 4 k-points) on 16 vCPUs, summing to 8.6 min.", "Together these used 28 vCPU-hours.", "These runs were for 5 cuts of its faces together."]}}